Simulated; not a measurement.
{"formula": "Ba2Al2Sb3", "space_group": "C2/m", "property": "orbital make-up of the electronic states", "method": {"name": "r²SCAN+rVV10, with Löwdin's projections of the states", "program": "our DFT code", "known_error": "In our tests on 61 crystals, our DFT code and VASP agreed within 0.05 eV on a centre and 1 point on a share nine times in ten, but another choice of orbitals often changes a share by 10 to 60% of itself, and typically moves a centre by 0.1 eV, or by 0.3 for an early metal's d and 0.7 for a metal's p."}, "notes": ["Our DFT code projects the states on free atoms' orbitals, made orthogonal by Löwdin's method, and our own script averages over energy, so counts and shares are approximate.", "A shell's centre is the mean energy of the middle 80% of its filled states, over all its element's atoms, and its marks are the means around their 10% and 90% points. Its count includes its share of the bonds, so a formally empty shell has one too.", "Energies are from the Fermi level, and states are counted down to −17 eV. A shell may have gaps between its marks, so its centre is a mean and needn't be a level. Weight in a distant band can pull a mark far out, and the centre too.", "Densities of states are of both spins, and are converged to about 5%, except beside narrow peaks and in dips. Those at the Fermi level are averaged over about 0.1 eV, so beside a steep edge they take in its tail.", "The rest of the states lies in shells that aren't named, such as most elements' outer s, or in no orbital, as between the atoms. Most metals' empty p shells aren't projected on, so their neighbours' counts and shares take in part of that weight.", "The empty d shell of Ba is projected on for the shares, and not for the counts.", "The d shell of Ba is wide enough to take in part of the neighbours' states, so its weight at the Fermi level can be too high.", "These states are calculated without spin–orbit coupling, which would split Ba 5p and Sb 5p."], "structure": {"cell": {"a": 17.322, "b": 4.631, "c": 13.981, "beta": 124.26}, "sites": [["Ba", "4i", 0.1004, 0, 0.466], ["Ba", "4i", 0.2421, 0, 0.8511], ["Al", "4i", 0.0937, 0, 0.1644], ["Al", "4i", 0.4578, 0, 0.191], ["Sb", "4i", 0.0932, 0, 0.9482], ["Sb", "4i", 0.3522, 0, 0.7015], ["Sb", "4i", 0.4123, 0, 0.3416]], "relaxed_in": "r²SCAN+rVV10", "starting_structure": "a calculated one from the Open Quantum Materials Database"}, "values": {"filled_shells": {"Ba 5p": {"electrons_per_atom": 6.0, "centre_eV": -14.12, "lower_mark_eV": -14.4, "upper_mark_eV": -13.7}, "Al 3p": {"electrons_per_atom": 2.0, "centre_eV": null, "lower_mark_eV": null, "upper_mark_eV": -1.3}, "Sb 5s": {"electrons_per_atom": 1.6, "centre_eV": -9.39, "lower_mark_eV": -10.8, "upper_mark_eV": -5.4}, "Sb 5p": {"electrons_per_atom": 4.1, "centre_eV": -2.69, "lower_mark_eV": -5.4, "upper_mark_eV": -1.1}}, "states_at_the_fermi_level_per_eV_per_atom": 0.22, "mean_states_per_eV_per_atom_in_ranges_from_the_fermi_level": {"−1.5 to 0 eV": 0.31, "−0.3 to 0 eV": 0.27, "0 to 0.3 eV": 0.12, "0 to 1.5 eV": 0.4}, "shares_at_the_fermi_level_percent": {"Sb 5p": 28, "Ba 5d": 22, "Al 3p": 15, "Sb 5s": 4, "the rest": 30}, "states_at_the_fermi_level_per_eV_per_atom_of_its_element": {"Ba 5d": 0.18, "Al 3p": 0.12, "Sb 5s": 0.021, "Sb 5p": 0.15}}, "ground_state": {"method": "r²SCAN+rVV10", "program": "our DFT code", "energy_above_hull_meV_per_atom": 81, "magnetic_order": "none"}, "notes_on_the_results": {"notes": ["Part of Al 3p lies far down, among the s bands, which pull its lower mark down to −10.2 eV, and can pull its centre too, which comes out at −4.46 eV, so neither is given as a value.", "Within 1.5 eV of the Fermi level the density of states, per eV and atom and averaged over about 0.1 eV, is highest (0.71) at the upper end of that range. Within 1.5 eV of the Fermi level it is lowest (0.094) at +0.20 eV."]}, "run_times": {"this_property": ["Our DFT code, r²SCAN+rVV10 single point with density of states, 2 runs (14 atoms, 8×8×8 k-mesh, 15×15×15 k-mesh for the density of states): 3.9 to 8.7 min each on 16 vCPUs (AMD EPYC).", "Of these, the runs added for the analysis of the shells (methods run: r²SCAN+rVV10) used 62 vCPU-minutes.", "Of these, the runs added for the analysis of the Fermi level (methods run: r²SCAN+rVV10) used 2.3 vCPU-hours.", "A calculation may also rest on runs that weren't added for it."]}}